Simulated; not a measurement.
{"formula": "Li2CaGeO4", "space_group": "I-42m", "property": "point defect", "of": {"defect": "Mg on Li's site"}, "method": {"name": "r²SCAN supercell at one k-point, searched from several starting structures in PBEsol, corrected for its size, and set against HSE06's band edges", "program": "VASP 6.6.1, with our DFT code for the band edges and the permittivity, and pydefect 0.10.1 for the correction"}, "notes": ["Charges from +1 to −1 were calculated, in a supercell of 64 atoms whose images lie 9.8 Å apart. There, at one mean-value k-point, away from Γ, VASP relaxed ten defect structures with PBEsol, and then, with r²SCAN, the best at each charge that the defect held. A relaxation stops, often at its first step in the second functional, once it is predicted to gain under 4 meV more in the first or 8 meV in the second, and that gain is counted. One that runs out of steps may have up to 50 meV left. The size correction (after Kumagai and Oba) uses a static permittivity of 8.2 to 12.1 by axis.", "This Mg has its usual valence at a charge of +1, so at −1 the last electrons may be trapped on the host's atoms beside it, or lie in its own 3s shell. Only the nearest neighbours are listed, so longer bonds may be left out. HSE06 often makes so wide a gap too narrow, by a few tenths of an eV or, in the widest, by over 2 eV, so levels may lie further from one edge or both than is given, and one just inside the true gap may be missed. The edges' error also passes into the formation energies of charged states, and of those with a shallow or localised carrier.", "The remaining notes are on the crystal's structure and ground state.", "The gap in r²SCAN is typically 20 to 30% too narrow, by our tests."], "caution": "Some of these results are doubtful; see the notes after them.", "values": {"host_band_gap_eV": 6.17, "stable_charges": [1, -1], "transition_levels": [{"charges": "+1/-1", "above_valence_band_eV": 5.35, "below_conduction_band_eV": 0.83}], "formation_energy_with_fermi_level_at_valence_band_top_eV": {"+1": -2.83, "-1": 7.86}, "formation_energy_with_fermi_level_in_mid_gap_eV": 0.25, "growth_for_these_energies": {"favours_the_defect": "most", "chemical_potentials_from_elements_at_0_K_eV": {"Mg": -2.57, "Li": -1.52}, "in_equilibrium_with": ["elemental Ge", "solid Ca₂GeO₄ from the Materials Project", "solid MgO from the Materials Project"]}}, "structure": {"cell": {"a": 5.124, "c": 6.583}, "sites": [["Li", "4d", 0, 0.5, 0.25], ["Ca", "2a", 0, 0, 0], ["Ge", "2b", 0, 0, 0.5], ["O", "8i", 0.2019, 0.2019, 0.3508]], "relaxed_in": "r²SCAN", "starting_structure": "a measured one from the Crystallography Open Database"}, "ground_state": {"method": "r²SCAN", "program": "our DFT code", "energy_above_hull_meV_per_atom": 0, "magnetic_order": "none"}, "notes_on_the_results": {"notes": ["Aligned by the mean electrostatic potential, HSE06's valence-band top lies 0.83 eV below r²SCAN's, and its conduction-band bottom 0.25 eV above r²SCAN's, whose gap is 5.09 eV with the supercell's settings. Unless it is said below, a deep level stays put while those edges move, so its depth changes by that edge's shift.", "The level (+1/−1) takes more than one electron at once (negative U), and there the charge 0 lies 0.14 eV higher with its electron self-trapped (and its self-interaction taken out).", "At a charge of +1, it has 4 O at 1.96 Å, where Li had 4 O at 1.96 Å. At a charge of −1, it has 4 O at 1.92 to 2.03 Å, where Li had 4 O at 1.96 Å, and one O atom has moved 1.1 Å off its site.", "The following capture's numbers are only for information, and aren't settled, since one of its two states is never stable. At a charge of 0 the defect can capture a hole from the valence-band top, which frees 5.48 eV. The atoms then move, by 3.4 amu^½ Å in mass-weighted distance, and give 2.15 eV to phonons, so the emission peaks at 3.33 eV. Of that relaxation, 0.42 eV is the correction for the cell's size, mostly for the ions' polarisation beyond it. The motion and its forces are only those within the cell. By the forces that set off that motion, the phonons' mean energy is 61 meV, and so the Huang–Rhys factor is 35. That makes the band 0.85 eV wide at half its height in the cold, and 0.94 eV at 300 K. The two states' parabolas cross 1.3 eV up, which is the classical barrier to capture without light. Any error in HSE06's gap passes into these energies. This capture is at the level (+1/0), 5.48 eV above the valence-band top and 0.69 eV below the conduction-band bottom. That isn't among the levels above, since the state at a charge of 0 misses being stable by 0.14 eV where it comes nearest. In that state the electron traps itself. 32% of its orbital is on one Ge, with 52% in all on four O nearby. The Ge's 4 bonds to O, of 1.77 to 1.80 Å, lengthen by between 0.07 and 0.19 Å. The Ge moves 0.24 Å relative to those neighbours.", "At a charge of −1 the extra electrons spread widely from each of the search's usual starting structures that settled in PBEsol, whose conduction band lies too low. So three distorted starting structures were relaxed again at a k-point where that band lies 0.84 eV higher. The lowest structure that kept those electrons localised was relaxed in r²SCAN at the usual k-point, and kept them there too.", "With the Fermi level at the valence-band top, the formation energy is 2.65 eV at a charge of 0. By these runs that charge is never stable.", "O₂ is taken as no richer than at 1000 K and 1 bar, and all else is at 0 K. With the Fermi level less than 2.83 eV above the valence-band top its energy is below zero, so it would form until it had pushed the Fermi level back."], "on_the_method": {"known_error": "Twenty donors' levels were 0.15 eV from measured ones on average, but the seven deeper than 0.1 eV were 0.4 off and the worst 1.4; formation energies were 0.5 eV off for Schottky and Frenkel pairs, nearly all in halides, and a like calculation of neutral oxygen vacancies was 0.8 eV off."}}, "run_times": {"this_property": ["Our DFT code, r²SCAN single point (8 atoms, 5×5×5 k-mesh): 5 s on 4 vCPUs (AMD EPYC).", "Our DFT code, HSE06 single point with band energies (8 atoms, 75 k-points, bands at 3 k-points): 18 s on 16 vCPUs (AMD EPYC).", "Our DFT code, r²SCAN single point with band energies (8 atoms, 6×6×6 k-mesh, bands at 4 k-points): 7 s on 4 vCPUs (AMD EPYC).", "Our DFT code, r²SCAN DFPT Γ-point phonons, permittivity and Born charges with their ground state (8 atoms, 5×5×5 k-mesh, further k-points of its own for the field's response): 22 s on 4 vCPUs (AMD EPYC).", "pydefect, finite-size charge corrections, 16 runs: 2 to 4 s each on 4 vCPUs, summing to 42 s.", "Its runs, timed or not, include those on the perfect crystal, and any on an element, but not those behind its hull of competing phases."]}}